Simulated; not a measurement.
{"formula": "Ti2FeNiPt2Ga2", "space_group": "P-4m2", "property": "plasma frequency and Fermi velocity", "method": {"name": "r²SCAN", "program": "The DFT code and BoltzTraP2 26.3.1", "known_error": "In our tests on 28 metals, its plasma frequencies missed the measured ones by 13% in the median and were mostly too high, most of all in the magnets Fe and FeSn, at 1.7 and 2.6 times the measured."}, "notes": ["BoltzTraP2 interpolated the bands from 231 irreducible k-points. The sums over the Fermi surface are at 300 K, without spin–orbit coupling. The plasma frequency is Drude's, unscreened. All electrons are taken to have one mean free path λ, which isn't calculated. Correlations that make electrons heavier are left out.", "These are the figures of the magnetic order that is given, and can change much with that order.", "The remaining notes are on the crystal's structure and ground state.", "r²SCAN puts the magnetic metals Cr, Fe and Co too low in energy beside many of their compounds, so one that has been made can seem unstable, most of all where that element is among its competing phases.", "r²SCAN can give a metal moments that are too large, or that the real one lacks, and can choose the wrong order."], "structure": {"cell": {"a": 4.284, "c": 6.088}, "sites": [["Ti", "2g", 0, 0.5, 0.2504], ["Fe", "1a", 0, 0, 0], ["Ni", "1c", 0.5, 0.5, 0.5], ["Pt", "1b", 0.5, 0.5, 0], ["Pt", "1d", 0, 0, 0.5], ["Ga", "2g", 0, 0.5, 0.7498]], "relaxed_in": "r²SCAN", "starting_structure": "a calculated one from the Open Quantum Materials Database"}, "values": {"plasma_frequency_eV": 3.1, "rms_fermi_velocity_1e5_m_per_s": 3.26, "resistivity_times_mean_free_path_1e-16_ohm_m2": 17.7, "lowest_plasma_frequency_eV": 3.08, "highest_plasma_frequency_eV": 3.12, "resistivity_times_mean_free_path_along_best_axis_1e-16_ohm_m2": 17.2, "resistivity_times_mean_free_path_along_worst_axis_1e-16_ohm_m2": 18.0}, "ground_state": {"method": "r²SCAN", "program": "dft", "energy_above_hull_meV_per_atom": 43, "magnetic_order": "antiferromagnetic"}, "notes_on_the_results": {"notes": ["The plasma frequency is 3.08 eV in the ab plane and 3.12 along c, with a root mean square of 3.10. On their own k-mesh, these sums have 0.48 states per eV and atom at the Fermi level.", "The resistivity times λ is 18.0 × 10⁻¹⁶ Ω m² in the ab plane and 17.2 along c, with a harmonic mean of 17.7."]}, "run_times": {"this_property": ["r²SCAN single point with band energies, 5 runs (16 atoms, 392 k-points, spin-polarised): from 37 s (bands at 45 k-points) to 2.1 min (bands at 320 k-points) on 16 vCPUs (AMD EPYC), summing to 7.0 min.", "BoltzTraP2, band interpolation and Boltzmann transport, 3 runs (16 atoms, 18 bands): from 4 s (45 irreducible k-points) to 4 s (231 irreducible k-points) on 4 vCPUs (Intel Xeon), summing to 12 s.", "Together these used 1.9 vCPU-hours."]}}